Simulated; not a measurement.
{"series": "Al(CH3)3F* → Al(CH3)3* + F* on Al₃Ta(110)", "what_changes": "the layer that covers the face", "about": "These values are gathered from the members' own records, and the series may have further members that aren't given here. A pair of members is compared in the methods that have both. The methods disagree on it if two put it in opposite orders, each by more than any stated margin, and it's otherwise too close to tell if one is within that margin. Signs are counted likewise. A percentage is null where the mean size is within the margin. Agreement between methods doesn't show that they're right.", "quantities": [{"quantity": "the top above the reactants, in eV", "methods_and_checks": ["Plane-wave PAW DFT. rev-vdW-DF2 made the structures and vibrations, from starts that learned potentials proposed, and r²SCAN+rVV10, optB88-vdW and RPBE are single points on those structures. optB88-vdW is close kin to rev-vdW-DF2, so their agreement shows little. RPBE has no dispersion, so it binds large fragments too weakly, to the slab and to each other. A star marks what is adsorbed. Energies are electronic, with no zero-point energy unless they say so. PET-MAD ran with D3 dispersion. A covered cell keeps its whole layer, and no barrier to getting through that is counted. Against 15 barriers of small molecules on Ru, Rh, Ir and NiAl, derived from measurements (three are those of functionals that match molecular beams, one of them RPBE), the mean absolute error was 0.41 eV (46% of the mean size) in rev-vdW-DF2, 0.50 (55%) in r²SCAN+rVV10, 0.35 (39%) in optB88-vdW and 0.16 (18%) in RPBE. On average rev-vdW-DF2 put the 7 from the gas 0.56 eV (77%) too low, the 5 splittings on the surface 0.29 eV (31%) too low and the 3 recombinations 0.28 eV (22%) too high. In rev-vdW-DF2, 29 differences between them of over 0.2 eV (0.87 on average) were 58% off, and 86% had the right sign. So rev-vdW-DF2 missed our pass mark (0.2 eV and 25%, with differences under 50% off and 85% right in sign). RPBE met it. Trends between faces are barely tested. No measured case had a halogen, a precursor or a large ligand, or was on Mo or a silicide. That check is of clean faces. Among spectators only two values were checked, water's binding among O on Ru and CO's barrier to burning among O on Rh (with 0.44 of a layer, against the measured 0.5), and the mean absolute error was 0.18 eV (20% of the mean size) in rev-vdW-DF2, 0.33 (37%) in r²SCAN+rVV10, 0.18 (21%) in optB88-vdW and 0.27 (30%) in RPBE. These are too few for a pass."], "members": [{"member": "none", "note": "On the lowest proposed path DFT couldn't converge this step's saddle, so the barrier is only an estimate, which may be too high or too low.", "rev-vdW-DF2": 0.66, "r²SCAN+rVV10": 0.73, "optB88-vdW": 0.68, "RPBE": 0.63}, {"member": "C*, 12 in the cell, or 8.6 a nm²", "note": "Its own record lists doubts. ", "rev-vdW-DF2": 0.99, "r²SCAN+rVV10": 1.16, "optB88-vdW": 0.96, "RPBE": 0.91}], "agreement": {"margin": 0.05, "all methods but RPBE": {"on_each_member's_sign": {"agree": 2, "disagree": 0}, "on_each_pair's_order": {"agree": 1, "disagree": 0}}, "all methods": {"on_each_member's_sign": {"agree": 2, "disagree": 0}, "on_each_pair's_order": {"agree": 1, "disagree": 0}}, "r²SCAN+rVV10 against rev-vdW-DF2": {"on_each_member's_sign": {"agree": 2, "disagree": 0}, "on_each_pair's_order": {"agree": 1, "disagree": 0}, "mean_difference": 0.12, "mean_absolute_difference_as_percent_of_the_mean_size": 14.5, "mean_absolute_difference_in_changes_between_members_as_percent_of_their_mean_size": 30.3}, "optB88-vdW against rev-vdW-DF2": {"on_each_member's_sign": {"agree": 2, "disagree": 0}, "on_each_pair's_order": {"agree": 1, "disagree": 0}, "mean_difference": -0.005, "mean_absolute_difference_as_percent_of_the_mean_size": 3.0, "mean_absolute_difference_in_changes_between_members_as_percent_of_their_mean_size": 15.2}, "RPBE against rev-vdW-DF2": {"on_each_member's_sign": {"agree": 2, "disagree": 0}, "on_each_pair's_order": {"agree": 1, "disagree": 0}, "mean_difference": -0.055, "mean_absolute_difference_as_percent_of_the_mean_size": 6.7, "mean_absolute_difference_in_changes_between_members_as_percent_of_their_mean_size": 15.2}}}]}